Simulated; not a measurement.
{"formula": "K3Ta2AsSe11", "space_group": "Cc", "property": "relaxed structure and ground state", "method": {"name": "rev-vdW-DF2", "program": "VASP 6.6.1", "in_general": "The crystal is relaxed with density functional theory in VASP, a plane-wave PAW code, using rev-vdW-DF2, a nonlocal van der Waals functional, with spin. DFT starts from a learned potential's guess (PET-MAD or PET-OMat) where that lies near the starting structure, and from the starting structure too where the guess goes far. A few collinear magnetic orders are tried wherever a moment survives, and the relaxation keeps the starting symmetry unless such an order lowers it. All this is at 0 K, for perfectly ordered crystals, without zero-point energy, spin–orbit coupling or a Hubbard U. VASP gives the energies, forces and stresses, and our own optimiser moves the atoms and the cell, with the stress corrected for the finite cutoff."}, "structure": {"cell": {"a": 14.892, "b": 12.915, "c": 9.889, "beta": 99.99}, "sites": [["K", "4a", 0, 0.07, 0], ["K", "4a", 0.118, 0.4173, 0.7546], ["K", "4a", 0.2432, 0.0737, 0.661], ["Ta", "4a", 0.1999, 0.2281, 0.2692], ["Ta", "4a", 0.3827, 0.2947, 0.0821], ["As", "4a", 0.4628, 0.1548, 0.8063], ["Se", "4a", 0.038, 0.1704, 0.6682], ["Se", "4a", 0.0864, 0.3142, 0.0726], ["Se", "4a", 0.1182, 0.3492, 0.4269], ["Se", "4a", 0.126, 0.0759, 0.3281], ["Se", "4a", 0.2052, 0.2031, 0.0057], ["Se", "4a", 0.2974, 0.4688, 0.0241], ["Se", "4a", 0.3078, 0.4054, 0.2539], ["Se", "4a", 0.3319, 0.2473, 0.4827], ["Se", "4a", 0.3695, 0.1544, 0.2868], ["Se", "4a", 0.393, 0.3226, 0.8214], ["Se", "4a", 0.3899, 0.0952, 0.002]], "relaxed_in": "rev-vdW-DF2", "starting_structure": "a measured one from the Crystallography Open Database", "before_relaxation": {"space_group": "Cc", "cell": {"a": 14.924, "b": 12.938, "c": 9.943, "beta": 100.32}, "sites": [["K", "4a", 0, 0.0675, 0], ["K", "4a", 0.1196, 0.4193, 0.7515], ["K", "4a", 0.2468, 0.0768, 0.6657], ["Ta", "4a", 0.2014, 0.2274, 0.272], ["Ta", "4a", 0.3861, 0.2904, 0.0871], ["As", "4a", 0.4651, 0.1494, 0.818], ["Se", "4a", 0.0383, 0.1704, 0.6733], ["Se", "4a", 0.0902, 0.3098, 0.0718], ["Se", "4a", 0.1208, 0.3481, 0.4265], ["Se", "4a", 0.1297, 0.0765, 0.3289], ["Se", "4a", 0.2062, 0.2015, 0.0126], ["Se", "4a", 0.3006, 0.4625, 0.0241], ["Se", "4a", 0.3089, 0.4046, 0.2488], ["Se", "4a", 0.3337, 0.2471, 0.4821], ["Se", "4a", 0.3703, 0.1554, 0.2944], ["Se", "4a", 0.3952, 0.3136, 0.828], ["Se", "4a", 0.4006, 0.0925, 0.0125]]}}, "values": {"volume_Å3_per_atom": 27.55, "density_g_per_cm3": 5.04, "formation_energy_eV_per_atom": -0.725, "band_gap_eV": 1.06, "least_direct_gap_eV": 1.14, "magnetic_order": "none"}, "measured": ["Measured at an unlisted temperature: a = 14.924 Å, b = 12.938 Å, c = 9.943 Å and β = 100.32° (Do and Kanatzidis, Journal of Alloys and Compounds 381, 41, 2004; COD 1536479). The relaxed volume is 0.8% smaller. In the measured cell, the relaxed fractional coordinates put every atom within 0.14 Å of its measured place. One Se atom's nearest Se in the measured crystal lies at 2.38 Å, and in the relaxed one those two lie 2.46 Å apart. Either the calculation or the measurement may be at fault, since published coordinates are often much less sure than the cell."], "notes_on_the_results": {"notes": ["Relaxed K₃Ta₂AsSe₁₁: space group Cc, 34 atoms in the primitive cell, 27.55 Å³ per atom, 5.04 g/cm³", "Neighbours: K1 has 11 Se at 3.33 to 4.04 Å [1 more Se at 4.41 Å]. K2 has 10 Se at 3.36 to 3.90 Å and 1 As at 3.93 Å [1 more Se at 4.08 Å]. K3 has 9 Se at 3.24 to 3.93 Å and 1 As at 3.50 Å [1 more Se at 4.07 Å]. Ta1 and Ta2 have 7 Se at 2.37 to 2.87 Å [distorted TaSe₇ pentagonal bipyramid]. As has 3 Se (1 at 2.41, 1 at 2.42 and 1 at 2.50 Å) and 2 K at 3.50 and 3.93 Å. Se1 and Se4 have 1 Ta at 2.37 Å and 4 K at 3.24 to 3.66 Å. Se2 has 1 Se at 2.46 Å, 1 Ta at 2.59 Å (Se–Se–Ta 63°) and 3 K (1 at 3.43, 1 at 3.52 and 1 at 3.90 Å). Se3 has 1 As at 2.41 Å, 1 Ta at 2.65 Å (As–Se–Ta 101°) and 2 K at 3.36 and 3.46 Å. Se5 has 1 Se at 2.46 Å, 2 Ta at 2.64 and 2.87 Å and 4 K at 3.50 to 3.93 Å. Se6 and Se8 have 1 Se at 2.39 to 2.43 Å, 1 Ta at 2.60 to 2.64 Å (Se–Se–Ta 63 to 64°) and 2 K at 3.27 to 3.49 Å. Se7 has 1 Se at 2.39 Å, 2 Ta at 2.61 and 2.82 Å and 2 K at 3.44 and 3.64 Å. Se9 has 2 Se at 2.43 and 2.99 Å, 2 Ta at 2.68 and 2.75 Å and 2 K at 3.60 and 3.88 Å. Se10 has 1 As at 2.42 Å, 1 Ta at 2.63 Å (As–Se–Ta 92°) and 3 K (1 at 3.86, 1 at 4.04 and 1 at 4.07 Å). Se11 has 1 As at 2.50 Å, 1 Ta at 2.70 Å, 1 Se at 2.99 Å and 3 K (1 at 3.63, 1 at 3.70 and 1 at 3.86 Å). The shortest Ta–Ta distance is 3.65 Å.", "Formation energy: −0.725 eV per atom, from bcc K (space group Im-3m), bcc Ta (space group Im-3m), grey As (space group R-3m) and trigonal Se (space group P3_121).", "Magnetism: no moments survive from a start with parallel spins.", "Band gap (rev-vdW-DF2): 1.06 eV, indirect, from a point near k = (0, 0.6, 0) to a point near k = (0.83, 0, −0.58). The least direct gap is 1.14 eV, at a point near k = (0.76, 0.02, 0.39). Here k is in the reciprocal axes of the conventional cell."]}, "run_times": {"this_calculation": ["The learned potential PET-MAD, first guess at the structure, which DFT may not use (34 atoms): 11 s on 4 vCPUs (Intel Xeon).", "VASP, rev-vdW-DF2 single point, 2 runs (34 atoms): 3.4 min (9 k-points, spin-polarised, light settings) and 7.6 min (24 k-points) on 32 vCPUs.", "The learned potential PET-OMat, finite-difference Hessian to precondition DFT's relaxation (34 atoms): 13 s on 4 vCPUs (Intel Xeon).", "VASP, rev-vdW-DF2 relaxation (34 atoms, 9 k-points, 5 steps): 11 min on 32 vCPUs (Intel Xeon).", "VASP, rev-vdW-DF2 single point with band energies (34 atoms, 12 k-points, bands at 168 k-points): 31 min on 32 vCPUs (AMD EPYC).", "Together these used 28 vCPU-hours."]}}